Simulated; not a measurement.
{"formula": "Sr2NiCu3Sb4", "space_group": "P-4m2", "property": "relaxed structure and formation energy", "method": {"name": "r²SCAN", "program": "dft", "known_error": "On compounds other than oxides and halides in our tests, it missed measured formation enthalpies by 0.06 eV per atom and volumes by 1.6% on average. Its competing phases and elements may have used any of our builds. Put on one zero, their energies agreed within 0.13 meV per atom in nine of ten, but about one magnetic run in fifty ended in another state."}, "notes": ["A learned potential took the relaxation's first steps, and DFT finished it. No distortion of lower symmetry was looked for, except any that an order of spins or orbitals brings, so the crystal may be unstable against one.", "The values with spin–orbit coupling rest on a further run, with no atom moved. All the others leave it out.", "The hull is built from a list of measured and predicted phases of these elements, in the same method. Most of those were relaxed by a learned potential and then loosely by DFT, which in a few left the potential's cell as it was.", "In our tests the cohesive energies of 22 transition metals missed by 0.4 eV per atom on average, and a compound carries its elements' errors in proportion.", "The states at the Fermi level are averaged over about 0.1 eV.", "A label such as Cu1 counts that element's sites, in the structure's order.", "Our list of phases has no other structure of this formula, so none was compared."], "values": {"formation_energy_eV_per_atom": -0.492, "energy_above_hull_meV_per_atom": 67, "cohesive_energy_eV_per_atom": 3.5, "band_gap_eV": 0.0, "states_at_fermi_level_per_eV_per_atom": 0.42, "unenhanced_sommerfeld_coefficient_mJ_per_K2_per_mol_of_atoms": 1.0, "density_g_per_cm3": 6.88, "volume_Å3_per_atom": 22.01, "magnetic_order": "none", "formation_energy_with_spin_orbit_eV_per_atom": -0.49, "band_gap_with_spin_orbit_eV": 0.0, "states_at_fermi_level_with_spin_orbit_per_eV_per_atom": 0.41, "dimensions_of_bonding": 3, "is_polar": false, "nearest_neighbours_Å": {"Cu–Sb": 2.58, "Ni–Sb": 2.62, "Sr–Ni": 3.38}, "neighbours": {"Sr": "2 Ni at 3.38 Å, 6 Cu (2 at 3.38 and 4 at 3.51 Å) and 8 Sb (4 at 3.44 and 4 at 3.60 Å) [1 more Sb at 3.79 Å]", "Ni": "4 Sb at 2.62 Å, 4 Cu at 3.23 Å and 4 Sr at 3.38 Å", "Cu1": "4 Sb at 2.62 Å, 4 Ni at 3.23 Å and 4 Sr at 3.38 Å", "Cu2": "5 Sb (1 at 2.58 and 4 at 2.68 Å) and 4 Sr at 3.51 Å", "Sb1 and Sb2": "4 Cu at 2.68 Å, 4 Sb at 3.23 Å and 4 Sr at 3.60 Å [distorted cuboctahedron]", "Sb3": "3 Cu (1 at 2.58 and 2 at 2.62 Å), 2 Ni at 2.62 Å and 4 Sr at 3.44 Å [1 more Sr at 3.79 Å]"}, "lowest_mixture_of_other_formulas": [{"formula": "SrCuSb", "space_group": "P6_3/mmc", "share_of_atoms": 0.6, "formation_energy_eV_per_atom": -0.835, "structure_is_from": "the Materials Project"}, {"formula": "NiSb2", "space_group": "Pnnm", "share_of_atoms": 0.3, "formation_energy_eV_per_atom": -0.193, "structure_is_from": "the Materials Project"}, {"formula": "Cu", "share_of_atoms": 0.1}], "energy_above_that_mixture_meV_per_atom": 67}, "structure": {"cell": {"a": 4.562, "c": 10.576}, "sites": [["Sr", "2g", 0, 0.5, 0.2361], ["Ni", "1a", 0, 0, 0], ["Cu", "1b", 0.5, 0.5, 0], ["Cu", "2g", 0, 0.5, 0.6337], ["Sb", "1c", 0.5, 0.5, 0.5], ["Sb", "1d", 0, 0, 0.5], ["Sb", "2g", 0, 0.5, 0.8777]], "relaxed_in": "r²SCAN", "before_relaxation": {"source": "a calculated one from the Alexandria database", "space_group": "P-4m2", "cell": {"a": 4.583, "c": 10.712}, "sites": [["Sr", "2g", 0, 0.5, 0.2358], ["Ni", "1a", 0, 0, 0], ["Cu", "1b", 0.5, 0.5, 0], ["Cu", "2g", 0, 0.5, 0.636], ["Sb", "1c", 0.5, 0.5, 0.5], ["Sb", "1d", 0, 0, 0.5], ["Sb", "2g", 0, 0.5, 0.8776]]}}, "notes_on_the_results": {"notes": ["The formation energy is relative to fcc Sr (ferromagnetic in r²SCAN, unlike the real metal; the moments lower that metal by about 8 meV per Sr atom), ferromagnetic fcc Ni, fcc Cu and rhombohedral Sb.", "No lower state came from starting with parallel or opposed spins."]}, "run_times": {"relaxation_and_ground_state": ["The learned potential PET-OMat, first guess at the structure, which DFT may not use (10 atoms): 10 s on 4 vCPUs (AMD EPYC).", "r²SCAN single point, 8 runs: from 14 s (10 atoms, 75 k-points, spin-polarised) to 77 s (20 atoms, 72 k-points, spin-polarised, light settings) on 4 vCPUs (AMD EPYC), summing to 4.5 min.", "r²SCAN single point (20 atoms, 72 k-points, spin-polarised, light settings): 25 s on 16 vCPUs (AMD EPYC).", "r²SCAN relaxation (10 atoms, 192 k-points, 7 steps): 18 s on 16 vCPUs (AMD EPYC).", "r²SCAN single point with band energies (10 atoms, 196 k-points, bands at 121 k-points): 19 s on 16 vCPUs (AMD EPYC).", "r²SCAN single point with density of states (10 atoms, 147 k-points, 1,176-point k-mesh for the density of states): 13 s on 16 vCPUs (AMD EPYC).", "r²SCAN+SOC single point with density of states (10 atoms, 147 k-points, 1,176-point k-mesh for the density of states): 53 s on 16 vCPUs (AMD EPYC).", "Together these used 53 vCPU-minutes."]}}